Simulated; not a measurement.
{"material": "BiITe on BiI₃", "family": "stacked monolayers of unlike semiconductors", "design": {"first": "BiI3", "second": "BiITe"}, "what": "The band offsets of one monolayer on another. The barrier for an electron is the second sheet's conduction edge less the first's, and for a hole the first's valence edge less the second's. Where a sheet's two faces are of different elements, the one named last faces the other sheet. A polar sheet's free structure may be given either way up. No sheet's stability was tested. Structures are Cartesian, in Å.", "method": "The programs are VASP 6.6.1 (our patched build r9) and our DFT code, both without spin polarisation. Each free sheet is relaxed in r²SCAN+rVV10 in VASP, within its structure type, after a rough relaxation in PBEsol. Its band edges against the vacuum are from HSE06 in VASP, plus a shift by spin–orbit coupling. Its r²SCAN edges, which are given for comparison, are also VASP's, without the coupling. For BiI₃, the spin–orbit shift is the difference between HSE06's bands with and without the coupling, in our DFT code. For BiITe, the spin–orbit shift is the difference between HSE06's bands with and without the coupling, in our DFT code. That sheet's bands are then interpolated onto a finer k-mesh, with the help of r²SCAN's bands with the coupling, also from our DFT code. The rise in the vacuum level across BiITe is from HSE06 in VASP, plus what the coupling adds to it in our DFT code's HSE06. A slightly strained common cell gives the spacing, the binding and the dipole that joining makes, which is added to the offsets. The stack is relaxed in r²SCAN+rVV10 in VASP, with no dipole correction, and then in our DFT code, with a dipole correction, to forces of 0.03 eV/Å. Its binding and dipole are from single points in r²SCAN+rVV10 in our DFT code, with a dipole correction and without spin–orbit coupling. The common cell stands for a twisted or incommensurate stack, on which the spacing and binding depend. The sheets' mixing of states and screening of each other are left out, as are excitons, and an alloy is one ordered cell. The check against measurements used only VASP, with spin–orbit shifts from r²SCAN, so the steps in our DFT code are untested against measurement.", "check_against_measurements": {"summary": "No barrier for electrons was scored against a measurement in this family. Five between dichalcogenides of Mo, W or Pt were missed by 0.07 eV on average (Baranowski 2017, Li 2021, Catanzaro 2023, Zhao 2024, Zhang 2025). The one that was found for another sheet, from MoS₂ into BN, is converted from two measurements for holes that disagree (Xing 2020, Huberich 2026), and the calculation is 1.3 eV under their mean. The barrier for holes failed its check, mostly through doubtful measurements that it missed by up to 2.8 eV, as from WSe₂ into SnS₂ (Zribi 2019). It was 0.4 to 0.5 eV too small into BN from three dichalcogenides (Ulstrup 2019, Sushko 2020, Magorrian 2022), and 0.4 too large from MoSe₂ into PbI₂ (Xiao 2020). From WS₂ into GaS it is 0.97 eV, against 0.58 for stoichiometric GaS and 0.92 for a sulphur-poor film (Lu 2021). The least change below is a guess from those misses. No binding energy was checked.", "properties": {"barrier for electrons": {"bar": "unchecked", "least_change_taken_as_resolved": "0.6 eV"}}, "failed": {"barrier for holes": "an error in a change of 1.12 eV, against a bar of 0.35 and 1.07 for predicting no change, mostly through three doubtful measurements among nine"}}, "caution": "Some of these results are doubtful; see the notes after them.", "first": {"name": "BiI3", "formula": "BiI3", "structure_type": "a honeycomb of octahedra, like BiI₃", "edges_against_the_facing_vacuum_eV": {"r2SCAN": {"valence": -6.757, "conduction": -3.831}, "HSE06": {"valence": -7.041, "conduction": -3.775}, "HSE06_with_spin_orbit_shift": {"valence": -6.775, "conduction": -4.74}}, "edges_in_this_cell's_zone": ["0.28 Å⁻¹ from Γ", "Γ"], "gap_eV": 2.035, "least_direct_gap_eV": 2.181, "vacuum_rise_from_far_to_facing_side_eV": -0.0, "before_relaxing": {"symbols": ["I", "I", "I", "Bi", "I", "I", "Bi", "I"], "cell": [[7.455266, 0.0, 0.0], [-3.727633, 6.45645, 0.0], [0.0, 0.0, 17.396724]], "positions": [[1.242544, 2.15215, 7.0], [2.485089, 0.0, 10.396724], [4.970178, -0.0, 7.0], [0.0, 4.3043, 8.698362], [2.485089, 4.3043, 10.396724], [-2.485089, 4.3043, 7.0], [3.727633, 2.15215, 8.698362], [-1.242544, 2.15215, 10.396724]]}, "relaxed": {"symbols": ["I", "I", "I", "Bi", "I", "I", "Bi", "I"], "cell": [[7.569155, 0.0, 0.0], [-3.784578, 6.555081, 0.0], [0.0, 0.0, 17.616638]], "positions": [[1.27976, 2.216609, 7.0], [2.559519, 0.0, 10.616638], [5.009636, 0.0, 7.0], [0.0, 4.370054, 8.808319], [2.504818, 4.338472, 10.616638], [-2.504818, 4.338472, 7.0], [3.784578, 2.185027, 8.808319], [-1.27976, 2.216609, 10.616638]]}}, "second": {"name": "BiITe", "formula": "BiTeI", "structure_type": "octahedra, like CdI₂", "edges_against_the_facing_vacuum_eV": {"r2SCAN": {"valence": -5.803, "conduction": -3.918}, "HSE06": {"valence": -5.993, "conduction": -3.869}, "HSE06_with_spin_orbit_shift": {"valence": -5.725, "conduction": -4.751}}, "edges_in_this_cell's_zone": ["0.24 Å⁻¹ from Γ", "0.07 Å⁻¹ from Γ"], "gap_eV": 0.974, "least_direct_gap_eV": 1.144, "vacuum_rise_from_far_to_facing_side_eV": -0.572, "before_relaxing": {"symbols": ["I", "Bi", "Te"], "cell": [[4.3043, 0.0, 0.0], [-2.15215, 3.727633, 0.0], [0.0, 0.0, 17.378938]], "positions": [[0.0, 2.485089, 7.0], [0.0, 0.0, 8.698362], [2.15215, 1.242544, 10.378938]]}, "relaxed": {"symbols": ["I", "Bi", "Te"], "cell": [[4.355657, 0.0, 0.0], [-2.177829, 3.77211, 0.0], [0.0, 0.0, 17.788384]], "positions": [[-0.0, 2.51474, 7.0], [-0.0, 0.0, 9.077752], [2.177829, 1.25737, 10.788384]]}}, "alignment": "type II, with electrons in BiI₃ and holes in BiITe, 0.96 eV apart", "barriers_from_first_into_second_eV": {"electron": 0.015, "hole": -1.077}, "stack": {"principal_strains": [[0.0189, 0.0189], [-0.0179, -0.0179]], "spacing_A": 3.649, "rigid_binding_meV_per_A2": 10.28, "rise_of_second_sheet_by_the_dipole_eV": 0.027, "before_relaxing": {"symbols": ["I", "I", "I", "Bi", "I", "I", "Bi", "I", "I", "I", "I", "Bi", "I", "I", "Bi", "I", "I", "I", "I", "Bi", "I", "I", "Bi", "I", "I", "I", "I", "Bi", "I", "I", "Bi", "I", "I", "Bi", "Te", "I", "Bi", "Te", "I", "Bi", "Te", "I", "Bi", "Te", "I", "Bi", "Te", "I", "Bi", "Te", "I", "Bi", "Te", "I", "Bi", "Te", "I", "Bi", "Te", "I", "Bi", "Te", "I", "Bi", "Te", "I", "Bi", "Te", "I", "Bi", "Te"], "cell": [[15.424026, 0.0, 0.0], [-7.712013, 13.3576, 0.0], [0.0, 0.0, 25.032022]], "positions": [[1.303914, 2.258445, 7.0], [2.607827, 0.0, 10.616638], [5.104186, 0.0, 7.0], [0.0, 4.452533, 8.808319], [2.552094, 4.420355, 10.616638], [-2.552093, 4.420355, 7.0], [3.856007, 2.226267, 8.808319], [-1.303914, 2.258445, 10.616638], [-2.552092, 8.937244, 7.0], [-1.24818, 6.6788, 10.616638], [1.24818, 6.6788, 7.0], [-3.856006, 11.131333, 8.808319], [-1.303913, 11.099155, 10.616638], [-6.408099, 11.099155, 7.0], [1e-06, 8.905066, 8.808319], [-5.15992, 8.937244, 10.616638], [9.015927, 2.258445, 7.0], [10.319839, 0.0, 10.616638], [12.816199, 0.0, 7.0], [7.712013, 4.452533, 8.808319], [10.264107, 4.420355, 10.616638], [5.15992, 4.420355, 7.0], [11.56802, 2.226267, 8.808319], [6.408099, 2.258445, 10.616638], [5.159921, 8.937244, 7.0], [6.463833, 6.6788, 10.616638], [8.960193, 6.6788, 7.0], [3.856007, 11.131333, 8.808319], [6.4081, 11.099155, 10.616638], [1.303914, 11.099155, 7.0], [7.712014, 8.905066, 8.808319], [2.552093, 8.937244, 10.616638], [10.988172, 1.54001, 18.032022], [12.767867, 3.252523, 15.95427], [10.39494, 3.937529, 14.243638], [8.022013, 4.622533, 18.032022], [9.801708, 6.335046, 15.95427], [7.428781, 7.020052, 14.243638], [6.835549, 0.512503, 18.032022], [8.615245, 2.225015, 15.95427], [6.242317, 2.910021, 14.243638], [5.055854, 7.705056, 18.032022], [6.83555, 9.417569, 15.95427], [4.462622, 10.102575, 14.243638], [3.86939, 3.595026, 18.032022], [5.649086, 5.307538, 15.95427], [3.276158, 5.992544, 14.243638], [-5.029086, 12.842595, 18.032022], [4.462622, 1.197508, 15.95427], [2.089695, 1.882513, 14.243638], [2.089695, 10.787579, 18.032022], [3.869391, 12.500092, 15.95427], [1.496463, 13.185097, 14.243638], [0.903232, 6.677549, 18.032022], [2.682927, 8.390061, 15.95427], [0.31, 9.075067, 14.243638], [-0.283232, 2.567518, 18.032022], [1.496464, 4.280031, 15.95427], [-0.876464, 4.965036, 14.243638], [6.242318, 11.815087, 18.032022], [0.31, 0.17, 15.95427], [13.361098, 0.855006, 14.243638], [-2.062927, 9.760072, 18.032022], [-0.283232, 11.472584, 15.95427], [-2.656159, 12.15759, 14.243638], [12.174635, 5.650041, 18.032022], [-1.469695, 7.362554, 15.95427], [-3.842623, 8.047559, 14.243638], [9.208476, 8.732564, 18.032022], [-4.435854, 10.445077, 15.95427], [8.615244, 11.130082, 14.243638]]}, "relaxed": {"symbols": ["I", "I", "I", "Bi", "I", "I", "Bi", "I", "I", "I", "I", "Bi", "I", "I", "Bi", "I", "I", "I", "I", "Bi", "I", "I", "Bi", "I", "I", "I", "I", "Bi", "I", "I", "Bi", "I", "I", "Bi", "Te", "I", "Bi", "Te", "I", "Bi", "Te", "I", "Bi", "Te", "I", "Bi", "Te", "I", "Bi", "Te", "I", "Bi", "Te", "I", "Bi", "Te", "I", "Bi", "Te", "I", "Bi", "Te", "I", "Bi", "Te", "I", "Bi", "Te", "I", "Bi", "Te"], "cell": [[15.424026, 0.0, 0.0], [-7.712013, 13.3576, 0.0], [0.0, 0.0, 25.171243]], "positions": [[1.475218, 2.346411, 7.09969], [2.862898, 0.056021, 10.684926], [5.171189, -0.031028, 7.036329], [0.227775, 4.549433, 8.882156], [2.773308, 4.380517, 10.65348], [13.177485, 4.502867, 7.035171], [4.043418, 2.23931, 8.812522], [14.255931, 2.458119, 10.68304], [-2.40166, 8.98703, 7.124209], [-0.958421, 6.770849, 10.700343], [1.448011, 6.787177, 7.122446], [-3.734118, 11.159236, 8.884102], [-1.214549, 11.079006, 10.700434], [-6.264728, 11.173255, 7.100161], [0.159828, 8.999514, 8.878186], [10.273079, 9.034368, 10.654632], [9.325512, 2.44432, 6.919285], [10.562928, 0.220331, 10.655901], [12.969793, 0.114989, 7.10124], [7.865051, 4.543586, 8.66959], [10.403348, 4.65433, 10.430704], [5.318048, 4.328211, 6.916346], [11.774484, 2.390779, 8.812768], [6.690568, 2.28557, 10.426028], [5.25281, 9.166046, 7.040442], [6.499627, 6.689577, 10.430676], [8.956389, 6.85836, 6.92091], [3.978717, 11.287819, 8.885374], [6.488828, 11.124259, 10.686433], [1.433168, 11.223083, 7.123987], [7.783354, 9.005119, 8.817129], [2.650004, 9.147309, 10.700721], [10.862369, 1.451843, 18.130405], [12.645398, 3.154983, 16.012631], [10.250556, 3.835333, 14.306816], [7.893894, 4.54786, 18.156694], [9.692142, 6.246173, 16.052013], [7.331631, 6.940578, 14.303293], [6.664318, 0.420961, 18.136762], [8.466816, 2.13903, 16.055846], [6.103637, 2.860969, 14.306395], [4.935093, 7.67457, 18.133927], [6.722576, 9.356632, 16.008206], [4.347109, 10.029367, 14.257007], [3.732418, 3.525076, 18.129122], [5.523463, 5.254347, 16.052712], [3.170634, 5.952123, 14.273801], [-5.181917, 12.748462, 18.095997], [4.313411, 1.128156, 16.011714], [1.960266, 1.830741, 14.23044], [1.947573, 10.732683, 18.125476], [3.729539, 12.424018, 15.99581], [1.324812, 13.109828, 14.276919], [0.79922, 6.602185, 18.125445], [2.556845, 8.336931, 16.015799], [0.180238, 8.999008, 14.258127], [-0.381785, 2.478432, 18.097371], [1.37482, 4.213506, 15.995875], [-1.008806, 4.874353, 14.25905], [6.111506, 11.76815, 18.095809], [0.18163, 0.094112, 15.960317], [13.21254, 0.76545, 14.230958], [-2.206168, 9.66089, 18.125406], [-0.434488, 11.38676, 16.018153], [-2.794974, 12.093616, 14.258936], [-3.343206, 5.544978, 18.135998], [-1.579846, 7.271946, 16.017053], [-3.950633, 7.934352, 14.27291], [9.087544, 8.663181, 18.127069], [-4.560298, 10.358956, 15.99369], [8.507316, 11.044484, 14.228284]]}}, "notes_on_the_results": {"warnings": ["One barrier is too near zero for this method to settle the type of alignment."]}, "run_times": ["HSE06 bands of a free sheet in our DFT code, on 6×6 k-points (8 atoms): 24 s on 16 vCPUs (AMD EPYC).", "HSE06 bands of a free sheet with spin–orbit coupling in our DFT code, on 6×6 k-points (8 atoms): 1,705 s on 16 vCPUs (AMD EPYC).", "HSE06 bands of a free sheet in our DFT code, on 12×12 k-points (3 atoms): 35 s on 16 vCPUs (Intel Xeon).", "HSE06 bands of a free sheet with spin–orbit coupling in our DFT code, on 12×12 k-points (3 atoms): 598 s on 16 vCPUs (Intel Xeon).", "r²SCAN bands of a free sheet with spin–orbit coupling in our DFT code, on 24×24 k-points (3 atoms): 79 s on 16 vCPUs (Intel Xeon).", "relaxation in r²SCAN+rVV10, in our DFT code (71 atoms): 127 s on 16 vCPUs (AMD EPYC).", "single point in r²SCAN+rVV10, in our DFT code, 3 runs (32 to 71 atoms): 20 to 84 s each on 16 vCPUs (AMD EPYC)."]}